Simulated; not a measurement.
{"material": "amorphous SiO₂/largely crystalline HfO₂ with an oxide layer of 75% Nb and 25% Mo", "family": "dipole layers between amorphous silica and largely crystalline hafnia", "design": {"dopant": "Mo", "codopant": "Nb", "share": 75}, "added_cations_1e14_per_cm2": {"Mo": 1.81, "Nb": 5.44}, "method": "Learned potentials made this structure. NEP89 quenched the two films, and PET-MAD relaxed them, and then, with every mass set to 25 u, melted the middle of the stack at 5000 K, held it at 3200 K for 4.5 ps, cooled it to 1400 K in 9 ps and then to 100 K, and relaxed it. r²SCAN at 500 eV (PAW, Γ point, dipole correction) then relaxed it for up to 12 steps, towards 0.12 eV/Å. Atoms tagged 0 stayed where the potentials put them, and those tagged 2 moved as one body. The undoped stacks' and crystalline oxides' values were calculated beforehand in the DFT code, with the same PAW files. A threshold shift is the vacuum step of a blank, which is the same stack with a layer of HfO₂, less this stack's.", "check_against_measurements": "This method missed its check: for six elements, differences between mean shifts were 0.32 V off, where 0.25 was allowed and predicting no change gives 0.44. That supports a large change's direction, and not its size. The other quantities are unchecked. No measured shift was compared for Mo. No measured shift was compared for Nb.", "limits": "There is no silicon channel, gate metal or fixed charge, and the layer was put at the interface by hand. The potentials have no explicit long-range electrostatics. PET-MAD's energies favour large dipoles more than r²SCAN's do, so it probably exaggerates differences between layers. The slab's free faces can set its gap. The melt's height is fixed by an assumed volume for each oxide, which the added thickness mostly repeats.", "note": "This is one small glass. Its step scatters from glass to glass by 0.6 to 1.2 V, depending on the layer, so only the mean of many is a prediction. A state's shares are as the DFT code divides it among the atoms, and another division would give other shares.", "zero_of_the_shifts": "The blank only adds HfO₂ to HfO₂, which should shift nothing, yet its vacuum step lies 0.26 ± 0.05 V from that of the stack with no layer, for an unknown cause. So the zero of these shifts is unsure by about that much, and those from the blank were mostly more negative than the measured ones. This layer's mean shift is negative from the blank and positive from the stack with no layer, so the calculation doesn't show which way it moves a threshold.", "threshold_shift_of_all_cells_V": {"mean": -0.178, "standard_error": 0.065, "cells": 124, "mean_from_the_stack_with_no_layer": 0.084}, "r2SCAN": {"vacuum_step_hafnia_less_silica_eV": -1.154, "slab_gap_eV": 2.975, "highest_filled_state_shares": {"O": 0.94, "Si": 0.0, "Hf": 0.05, "Nb": 0.01, "Mo": 0.0}, "lowest_empty_state_shares": {"O": 0.39, "Si": 0.0, "Hf": 0.04, "Nb": 0.13, "Mo": 0.43}, "threshold_shift_V": -0.136, "largest_force_left_eV_per_angstrom": 0.048, "dopants": {"Mo": {"effective_coordination_number": 3.58, "oxygen_bond_angstrom": 1.774, "share_of_its_oxygens_on_Si": 0.25, "share_of_its_oxygens_on_Hf": 0.38}, "Nb": {"effective_coordination_number": 4.84, "oxygen_bond_angstrom": 1.925, "share_of_its_oxygens_on_Si": 0.13, "share_of_its_oxygens_on_Hf": 0.77}}, "Si_O_Si_bridges": 45, "oxygens_on_one_Si": 6, "O_O_bonds": 0}, "structure_from_the_learned_potentials": {"cell_angstrom": [10.5, 10.5, 30.0], "elements": "O Si O Si O O O Si Si Si Si O O O O O O O Si O O O O O O O O Si Si O O O Si Si Si Si O O O O O Si O Si Si O O Si O O O Si Si Si O O Si O O O O O O O O O O Si Si O O Si O O O Hf Hf O O O O Hf Hf O O Hf O O O Hf Hf O Hf O O O O O O Hf Hf Hf O Hf Hf O O O O O O O O O Hf Hf Hf O O O O Hf Hf O O O Hf O O Hf O Hf Hf O Hf O O O O Hf O O O O Nb Nb Nb O O O Mo O O Nb Mo O O O O O O O O O O Nb O O O Nb O O O", "tags": "00011100100010000111001100100010110000110000111000011111110011111011111012211122112222122111112111222211121111111112222122222211112121212212222211111111111111111111111111111", "positions_angstrom": [[5.39, 8.342, 5.741], [2.246, 3.444, 5.825], [2.34, 6.485, 7.809], [2.256, 8.797, 11.548], [9.037, 4.958, 10.491], [6.257, 9.63, 11.949], [1.194, 2.421, 5.108], [0.856, 8.887, 6.324], [8.29, 3.738, 9.671], [4.861, 2.137, 6.44], [2.404, 6.354, 6.18], [0.125, 1.775, 7.433], [10.183, 0.113, 9.8], [1.341, 10.381, 5.886], [5.27, 7.155, 8.057], [6.27, 3.005, 6.452], [5.158, 4.375, 8.3], [3.125, 3.96, 9.864], [0.776, 0.846, 10.711], [5.697, 7.18, 12.447], [3.773, 2.955, 5.533], [7.704, 4.504, 8.336], [8.83, 9.659, 12.05], [3.567, 5.905, 11.637], [3.962, 6.274, 5.812], [1.108, 8.76, 7.921], [2.288, 8.008, 10.14], [6.443, 4.4, 7.305], [5.823, 9.786, 6.355], [7.312, 9.922, 5.766], [7.588, 0.462, 10.192], [1.628, 7.661, 5.585], [4.926, 5.781, 12.534], [6.029, 3.042, 11.542], [0.986, 2.712, 8.413], [5.941, 8.342, 8.913], [6.418, 5.698, 6.312], [5.719, 9.681, 7.984], [1.876, 10.339, 11.27], [1.23, 8.12, 12.596], [4.353, 1.982, 7.991], [0.433, 1.247, 5.929], [5.031, 0.62, 5.882], [8.786, 10.09, 6.319], [9.512, 0.403, 12.918], [4.893, 8.382, 10.145], [3.675, 8.88, 12.315], [1.553, 7.498, 8.823], [9.752, 8.802, 6.056], [9.444, 0.815, 5.467], [1.853, 4.984, 5.49], [2.698, 4.565, 11.321], [0.065, 5.194, 10.052], [5.114, 8.514, 11.734], [10.375, 1.418, 11.954], [3.0, 3.621, 12.643], [7.571, 9.579, 11.004], [5.086, 2.497, 10.364], [0.121, 3.906, 9.06], [8.699, 10.322, 7.934], [7.365, 8.418, 9.8], [7.49, 3.102, 10.922], [5.779, 4.586, 11.912], [0.277, 6.615, 9.331], [1.518, 1.888, 9.712], [2.088, 3.343, 7.424], [1.141, 4.972, 11.237], [8.824, 0.755, 9.204], [4.369, 3.198, 9.106], [8.788, 2.334, 9.001], [5.809, 2.099, 12.836], [5.295, 6.881, 6.455], [2.812, 7.352, 17.463], [7.664, 0.454, 24.888], [7.336, 9.204, 23.075], [4.581, 5.777, 20.81], [9.977, 2.259, 20.754], [0.776, 7.388, 21.178], [10.105, 0.458, 24.837], [4.807, 9.21, 22.879], [0.387, 2.976, 19.028], [1.893, 7.38, 19.385], [0.974, 3.953, 23.364], [2.413, 3.952, 24.89], [4.854, 7.458, 24.837], [8.81, 5.704, 24.464], [8.197, 5.684, 19.462], [7.664, 3.953, 24.892], [2.087, 2.203, 23.076], [7.327, 3.796, 19.645], [7.254, 7.579, 19.718], [5.972, 1.982, 15.823], [4.372, 1.58, 17.295], [5.929, 0.58, 21.231], [2.414, 0.452, 24.89], [2.531, 0.967, 17.163], [5.802, 9.016, 19.375], [10.458, 8.224, 18.864], [7.336, 2.205, 23.077], [3.558, 5.703, 24.465], [3.559, 9.202, 24.464], [6.224, 3.955, 23.365], [9.617, 6.048, 17.083], [9.742, 5.73, 20.821], [9.953, 9.08, 20.694], [2.086, 9.204, 23.075], [3.233, 0.684, 21.226], [6.025, 7.157, 21.28], [0.317, 3.667, 16.43], [0.797, 3.93, 21.264], [3.244, 2.777, 18.898], [3.357, 3.945, 21.123], [5.935, 4.033, 21.136], [1.828, 4.858, 14.823], [4.466, 2.132, 20.702], [0.973, 0.454, 23.364], [8.81, 2.204, 24.465], [10.105, 3.959, 24.834], [10.059, 2.211, 22.88], [8.776, 3.927, 21.09], [7.665, 7.453, 24.889], [0.974, 7.454, 23.362], [8.809, 9.203, 24.464], [2.414, 7.452, 24.888], [10.058, 9.213, 22.878], [10.057, 5.712, 22.878], [4.14, 9.54, 20.589], [8.734, 7.464, 21.142], [0.256, 0.422, 21.08], [6.499, 9.067, 16.513], [2.086, 5.702, 23.075], [2.642, 9.556, 17.038], [6.223, 7.454, 23.364], [8.168, 9.636, 19.985], [6.223, 0.453, 23.363], [5.447, 7.315, 16.433], [7.336, 5.703, 23.078], [10.105, 7.459, 24.835], [3.457, 7.525, 20.766], [3.559, 2.203, 24.466], [4.809, 2.209, 22.881], [4.854, 3.958, 24.837], [4.855, 0.455, 24.836], [4.807, 5.712, 22.88], [6.577, 1.177, 14.318], [6.772, 0.452, 19.364], [2.064, 3.967, 19.684], [2.613, 8.9, 15.072], [7.811, 7.951, 17.792], [4.651, 0.587, 19.146], [3.269, 4.076, 14.499], [10.401, 7.322, 15.133], [4.626, 10.065, 16.776], [0.934, 8.67, 14.416], [9.986, 4.404, 17.674], [8.405, 1.243, 13.763], [0.071, 10.284, 13.957], [2.58, 9.267, 19.156], [5.928, 2.474, 18.945], [8.43, 9.001, 15.726], [6.204, 9.946, 14.649], [5.617, 5.935, 18.966], [3.449, 2.554, 15.337], [0.595, 5.469, 19.15], [0.574, 9.286, 16.566], [9.597, 8.077, 16.811], [7.07, 0.217, 17.578], [4.036, 4.732, 16.49], [8.413, 3.595, 17.797], [4.375, 6.217, 17.428], [8.196, 1.81, 19.9], [3.084, 5.568, 19.205], [4.583, 5.382, 14.064]]}, "structure_after_r2SCAN": {"cell_angstrom": [10.5, 10.5, 30.0], "elements": "O Si O Si O O O Si Si Si Si O O O O O O O Si O O O O O O O O Si Si O O O Si Si Si Si O O O O O Si O Si Si O O Si O O O Si Si Si O O Si O O O O O O O O O O Si Si O O Si O O O Hf Hf O O O O Hf Hf O O Hf O O O Hf Hf O Hf O O O O O O Hf Hf Hf O Hf Hf O O O O O O O O O Hf Hf Hf O O O O Hf Hf O O O Hf O O Hf O Hf Hf O Hf O O O O Hf O O O O Nb Nb Nb O O O Mo O O Nb Mo O O O O O O O O O O Nb O O O Nb O O O", "tags": "00011100100010000111001100100010110000110000111000011111110011111011111012211122112222122111112111222211121111111112222122222211112121212212222211111111111111111111111111111", "positions_angstrom": [[5.39, 8.342, 5.741], [2.246, 3.444, 5.825], [2.34, 6.485, 7.809], [2.236, 8.772, 11.526], [9.02, 4.965, 10.478], [6.262, 9.545, 11.952], [1.194, 2.421, 5.108], [0.856, 8.887, 6.324], [8.274, 3.735, 9.678], [4.861, 2.137, 6.44], [2.404, 6.354, 6.18], [0.125, 1.775, 7.433], [10.159, 0.114, 9.813], [1.341, 10.381, 5.886], [5.27, 7.155, 8.057], [6.27, 3.005, 6.452], [5.158, 4.375, 8.3], [3.117, 3.937, 9.847], [0.742, 0.831, 10.746], [5.593, 7.106, 12.547], [3.773, 2.955, 5.533], [7.704, 4.504, 8.336], [8.83, 9.563, 12.018], [3.503, 5.826, 11.684], [3.962, 6.274, 5.812], [1.108, 8.76, 7.921], [2.334, 8.012, 10.106], [6.443, 4.4, 7.305], [5.823, 9.786, 6.355], [7.312, 9.922, 5.766], [7.57, 0.431, 10.21], [1.628, 7.661, 5.585], [4.851, 5.681, 12.59], [6.031, 3.004, 11.55], [0.986, 2.712, 8.413], [5.941, 8.342, 8.913], [6.418, 5.698, 6.312], [5.719, 9.681, 7.984], [1.85, 10.314, 11.272], [1.162, 8.026, 12.477], [4.353, 1.982, 7.991], [0.433, 1.247, 5.929], [5.031, 0.62, 5.882], [8.786, 10.09, 6.319], [9.477, 0.274, 12.954], [4.925, 8.308, 10.172], [3.648, 8.858, 12.308], [1.553, 7.498, 8.823], [9.752, 8.802, 6.056], [9.444, 0.815, 5.467], [1.853, 4.984, 5.49], [2.654, 4.494, 11.309], [0.049, 5.192, 10.05], [5.093, 8.441, 11.768], [10.344, 1.328, 12.029], [2.92, 3.475, 12.572], [7.566, 9.524, 10.988], [5.104, 2.483, 10.346], [0.121, 3.906, 9.06], [8.699, 10.322, 7.934], [7.379, 8.395, 9.766], [7.5, 3.094, 10.947], [5.748, 4.546, 11.914], [0.281, 6.62, 9.347], [1.468, 1.893, 9.746], [2.088, 3.343, 7.424], [1.106, 4.925, 11.237], [8.799, 0.746, 9.216], [4.376, 3.193, 9.104], [8.763, 2.325, 9.007], [5.794, 2.027, 12.817], [5.295, 6.881, 6.455], [2.559, 6.952, 17.359], [7.326, 0.038, 24.762], [6.998, 8.788, 22.948], [4.265, 5.37, 20.695], [9.665, 1.855, 20.62], [0.459, 6.971, 21.047], [9.767, 0.042, 24.711], [4.47, 8.794, 22.752], [0.073, 2.575, 18.894], [1.601, 6.979, 19.259], [0.636, 3.538, 23.237], [2.076, 3.536, 24.764], [4.517, 7.042, 24.71], [8.472, 5.288, 24.337], [7.897, 5.285, 19.332], [7.326, 3.538, 24.766], [1.749, 1.788, 22.949], [7.026, 3.401, 19.522], [6.95, 7.186, 19.584], [5.816, 1.709, 15.77], [4.117, 1.218, 17.148], [5.607, 0.16, 21.111], [2.076, 0.037, 24.763], [2.279, 0.594, 17.001], [5.484, 8.615, 19.24], [10.167, 7.821, 18.744], [6.998, 1.789, 22.95], [3.221, 5.287, 24.338], [3.222, 8.786, 24.337], [5.886, 3.539, 23.238], [9.313, 5.671, 16.925], [9.429, 5.329, 20.694], [9.638, 8.675, 20.568], [1.748, 8.788, 22.949], [2.921, 0.272, 21.086], [5.706, 6.756, 21.15], [-0.008, 3.294, 16.276], [0.48, 3.52, 21.131], [2.932, 2.37, 18.769], [3.022, 3.528, 21.016], [5.61, 3.625, 21.002], [1.707, 4.57, 14.819], [4.141, 1.731, 20.577], [0.635, 0.038, 23.238], [8.472, 1.788, 24.339], [9.767, 3.543, 24.708], [9.721, 1.795, 22.753], [8.464, 3.525, 20.965], [7.327, 7.038, 24.763], [0.636, 7.038, 23.235], [8.472, 8.788, 24.338], [2.076, 7.036, 24.761], [9.72, 8.797, 22.752], [9.72, 5.296, 22.752], [3.846, 9.131, 20.475], [8.421, 7.06, 21.011], [-0.068, 0.02, 20.956], [6.258, 8.728, 16.368], [1.748, 5.286, 22.949], [2.4, 9.185, 16.936], [5.886, 7.038, 23.237], [7.852, 9.236, 19.882], [5.885, 0.037, 23.237], [5.191, 6.976, 16.328], [6.999, 5.287, 22.951], [9.767, 7.043, 24.708], [3.137, 7.114, 20.65], [3.221, 1.787, 24.339], [4.471, 1.793, 22.755], [4.516, 3.542, 24.71], [4.517, 0.039, 24.709], [4.47, 5.296, 22.754], [6.462, 0.963, 14.264], [6.462, 0.059, 19.253], [1.754, 3.556, 19.552], [2.423, 8.472, 14.99], [7.542, 7.592, 17.664], [4.359, 0.196, 19.019], [3.151, 3.809, 14.454], [10.172, 6.991, 14.953], [4.382, 9.728, 16.63], [0.742, 8.36, 14.321], [9.678, 4.02, 17.537], [8.321, 1.044, 13.804], [-0.01, 10.07, 13.984], [2.297, 8.865, 19.033], [5.62, 2.082, 18.819], [8.186, 8.613, 15.572], [6.024, 9.735, 14.557], [5.329, 5.57, 18.86], [3.288, 2.232, 15.202], [0.292, 5.055, 19.001], [0.339, 8.882, 16.467], [9.339, 7.68, 16.664], [6.826, -0.167, 17.477], [3.899, 4.334, 16.417], [8.107, 3.206, 17.673], [4.143, 5.864, 17.322], [7.88, 1.414, 19.785], [2.785, 5.156, 19.088], [4.468, 5.152, 14.07]]}, "run_times": ["melt and quench of 2 cells with the learned potential PET-MAD, 64 runs (173 atoms): 2,499 to 8,274 s each on 4 vCPUs (AMD EPYC, Intel Xeon).", "r²SCAN relaxation, 127 runs (173 atoms): 129 to 1,338 s each on 16 vCPUs (AMD EPYC, Intel Xeon).", "HSE06 single point, 4 runs (173 atoms): 445 to 1,099 s each on 16 vCPUs (AMD EPYC, Intel Xeon)."]}